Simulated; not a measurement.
{"formula": "Zr8C3As2N3", "space_group": "P-3m1", "property": "orbital make-up of the electronic states", "method": {"name": "r²SCAN, with Löwdin's projections of the states", "program": "our DFT code", "known_error": "In our tests on 61 crystals, our DFT code and VASP agreed within 0.05 eV on a centre and 1 point on a share nine times in ten, but another choice of orbitals often changes a share by 10 to 60% of itself, and typically moves a centre by 0.1 eV, or by 0.3 for an early metal's d and 0.7 for a metal's p."}, "notes": ["Our DFT code projects the states on free atoms' orbitals, made orthogonal by Löwdin's method, and our own script averages over energy, so counts and shares are approximate.", "A shell's centre is the mean energy of the middle 80% of its filled states, over all its element's atoms, and its marks are the means around their 10% and 90% points. Its count includes its share of the bonds, so a formally empty shell has one too.", "What a shell has below the lowest energy that is counted, as in the 2s bands of N, O and F, is left out, so its count can be short.", "Energies are from the Fermi level, and states are counted down to −12 eV, or −17 for As 4s. A shell may have gaps between its marks, so its centre is a mean and needn't be a level. Weight in a distant band can pull a mark far out, and the centre too.", "Densities of states are of both spins, and are converged to about 5%, except beside narrow peaks and in dips. Those at the Fermi level are averaged over about 0.1 eV, so beside a steep edge they take in its tail.", "The rest of the states lies in shells that aren't named, such as most elements' outer s, or in no orbital, as between the atoms. Most metals' empty p shells aren't projected on, so their neighbours' counts and shares take in part of that weight."], "structure": {"cell": {"a": 3.377, "c": 23.161}, "sites": [["Zr", "2c", 0, 0, 0.17], ["Zr", "2c", 0, 0, 0.336], ["Zr", "2d", "1/3", "2/3", 0.0566], ["Zr", "2d", "1/3", "2/3", 0.4429], ["C", "1a", 0, 0, 0], ["C", "2d", "1/3", "2/3", 0.8811], ["As", "2d", "1/3", "2/3", 0.2542], ["N", "1b", 0, 0, 0.5], ["N", "2d", "1/3", "2/3", 0.6104]], "relaxed_in": "r²SCAN", "starting_structure": "a calculated one from the Open Quantum Materials Database"}, "values": {"filled_shells": {"Zr 4d": {"electrons_per_atom": 2.7, "centre_eV": -3.39, "lower_mark_eV": -7.7, "upper_mark_eV": -0.7}, "C 2p": {"electrons_per_atom": 3.3, "centre_eV": -2.98, "lower_mark_eV": -4.5, "upper_mark_eV": -1.8}, "As 4s": {"electrons_per_atom": 1.5, "centre_eV": -11.26, "lower_mark_eV": -12.3, "upper_mark_eV": -8.8}, "As 4p": {"electrons_per_atom": 3.7, "centre_eV": -3.2, "lower_mark_eV": -5.2, "upper_mark_eV": -0.8}, "N 2p": {"electrons_per_atom": 4.1, "centre_eV": -5.07, "lower_mark_eV": -6.3, "upper_mark_eV": -3.5}}, "states_at_the_fermi_level_per_eV_per_atom": 0.21, "mean_states_per_eV_per_atom_in_ranges_from_the_fermi_level": {"−1.5 to 0 eV": 0.27, "−0.3 to 0 eV": 0.27, "0 to 0.3 eV": 0.23, "0 to 1.5 eV": 0.33}, "shares_at_the_fermi_level_percent": {"Zr 4d": 77, "As 4p": 9, "N 2p": 6, "C 2p": 5, "As 4s": 1, "the rest": 4}, "states_at_the_fermi_level_per_eV_per_atom_of_its_element": {"Zr 4d": 0.33, "C 2p": 0.058, "As 4s": 0.009, "As 4p": 0.15, "N 2p": 0.064}}, "ground_state": {"method": "r²SCAN", "program": "our DFT code", "energy_above_hull_meV_per_atom": 97, "magnetic_order": "none"}, "notes_on_the_results": {"notes": ["Within 1.5 eV of the Fermi level the density of states, per eV and atom and averaged over about 0.1 eV, is highest (0.47) at +0.80 eV. Within 1.5 eV of the Fermi level it is lowest (0.19) at −1.05 eV."]}, "run_times": {"this_property": ["Our DFT code, r²SCAN single point with density of states (16 atoms, 432 k-points, 1,452-point k-mesh for the density of states): 51 s on 16 vCPUs (Intel Xeon)."]}}